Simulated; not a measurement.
{"material": "amorphous Sn₈₀Zr₂₀ oxide", "family": "amorphous oxide semiconductors", "design": {"base": "Sn", "second": "Zr", "second_percent": 20, "third": null, "third_percent": 0, "fourth": null, "fourth_percent": 0}, "nominal_atomic_percent": {"O": 66.67, "Sn": 26.67, "Zr": 6.67}, "method": "The learned potential PET-MAD-S 1.6 cooled 6 melts of about 102 atoms (starting temperature 3500 to 3800 K) at 77 to 83 K/ps, with its pressure corrected to DFT's, to 45% of their starting temperature, and then to 300 K in a few ps. r²SCAN+rVV10 then relaxed each glass's atoms and volume at 0 K. Springs kept the hot anions from pairing. So fast a quench leaves more disorder than a real glass has, and the composition may really crystallise or unmix. VASP then calculated the cells in r²SCAN+rVV10 at one k-point, without spin. A cell counts as relaxed if no force is over 0.15 eV/Å. A learned potential proposes how the ions follow a strain or a field, and directions in which it slides are pinned. That can leave one cell's modulus a fifth too high. The moduli are Voigt's averages, an upper bound. Neighbours are counted within 1.32 times the cation's usual distance to its three nearest anions, and their means are over the cations. The mean bond length averages each kind of bond's median. The formation energy is from the elements' crystals and molecules, whose runs had their own cutoff and k-meshes, with no correction. The electrons' responses are plain r²SCAN's. ε∞ is from our DFT code, by perturbation theory on a 3×3×3 mesh, with the cells as VASP had relaxed them. The ions' part of κ is VASP's, with Born charges from a finite field at one k-point. The spectrum is VASP's, of independent electrons on a 3×3×3 mesh, with the empty bands raised by HSE06's shift. Tauc's line is fitted where α is 30,000 to 200,000 per cm, and no gap is given where it ends well below the cells' lowest transitions. The index is at 633 nm, from our DFT code's ε∞, with that spectrum's dispersion.", "check_against_measurements": {"summary": "Against measurements on dense films and bulk glasses of oxides and oxynitrides, this method's mean error, and its root-mean-square error in a change, were: density 1% low and 5% (45 cases); Young's modulus 18% low and 21% (29 cases); index 1% high and 3% (34 cases); dielectric constant κ 3% low and 37% (76 cases); Tauc gap 13% low and 23% (31 cases, and 1 with no value). Over amorphous materials of all sorts, they were 1% high and 2% for 50 bond lengths, and 1% high and 13% for 53 coordination numbers. No formation energy or thermal conductivity was compared. Those cases had ε∞ from VASP's finite field at one k-point, so the index and κ with our DFT code's ε∞ haven't been compared with measurements.", "properties": {"density": {"bar": "met", "least_change_taken_as_resolved": "12%"}, "Young's modulus": {"bar": "missed, with an error in a change of 21% (23% among films), against a bar of 11% and 64% for predicting no change", "least_change_taken_as_resolved": "26%"}, "refractive index": {"bar": "missed, with an error in a change of 4.1% among films, against a bar of 3.5% and 19% for predicting no change", "least_change_taken_as_resolved": "7%"}, "dielectric constant κ": {"bar": "missed, with an error in a change of 37% (45% among films), against a bar of 15% and 90% for predicting no change", "least_change_taken_as_resolved": "57%"}, "mean bond length": {"bar": "missed, with an error in a change of 2.7% among films, against a bar of 2% and 22% for predicting no change", "least_change_taken_as_resolved": "4%"}, "mean coordination number": {"bar": "missed, with an error in a change of 13% (15% among films), against a bar of 10% and 69% for predicting no change", "least_change_taken_as_resolved": "17%"}}}, "density_g_per_cm3": {"mean": 6.284, "standard_error": 0.065, "cells": 6}, "youngs_modulus_gpa": {"mean": 125.512, "standard_error": 6.361, "cells": 6}, "refractive_index": {"mean": 2.123, "standard_error": 0.016, "cells": 4}, "static_dielectric_constant": {"mean": 15.622, "standard_error": 0.489, "cells": 4}, "tauc_gap_ev": {"mean": 2.874, "standard_error": 0.059, "cells": 4}, "mean_coordination": {"mean": 5.941, "standard_error": 0.037, "cells": 6}, "mean_bond_length_angstrom": {"mean": 2.083, "standard_error": 0.003, "cells": 6}, "formation_energy_ev_per_atom": {"mean": -2.107, "standard_error": 0.011, "cells": 6}, "reuss_lower_bound_on_youngs_modulus_gpa": 115.477, "neighbours": {"O": {"Sn": {"number": 2.3, "median_distance_angstrom": 2.065}, "Zr": {"number": 0.67, "median_distance_angstrom": 2.146}}, "Sn": {"O": {"number": 5.765, "median_distance_angstrom": 2.065}}, "Zr": {"O": {"number": 6.634, "median_distance_angstrom": 2.146}}}, "spectrum": {"note": "Near and below the gap it includes the defect states that so fast a quench leaves.", "photon_energy_ev": [1.9, 2.4, 2.9, 3.4, 3.9, 4.4, 4.9, 5.4, 5.9], "epsilon_2": [0.0, 0.0, 0.021, 0.197, 0.436, 0.844, 1.122, 1.493, 1.887]}, "notes_on_the_results": {"remarks": ["HSE06's highest filled and lowest empty levels at Γ, which may be a defect's, lie 2.71, 2.70, 2.60, 2.88 eV apart in the cells. It puts the six levels on each side of the gap 1.12 eV further apart, on average, than r²SCAN does.", "Tauc's line is fitted to the cells' mean r²SCAN spectrum of independent electrons, raised by that much, where α is 30,000 to 200,000 cm⁻¹. α first reaches 10,000 cm⁻¹ at 3.35 eV and 100,000 cm⁻¹ at 4.70 eV.", "The cells' own indices are 2.147, 2.077, 2.126, 2.142, and those cells' mean density is 6.294 g/cm³."]}, "run_times": ["r²SCAN response to a field in our DFT code, 4 runs (99 to 102 atoms): 30 to 49 s each on one H100."]}